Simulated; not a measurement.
{"material": "amorphous SiO₂/largely crystalline HfO₂ with an oxide layer of 75% Ga and 25% Mo", "family": "dipole layers between amorphous silica and largely crystalline hafnia", "design": {"dopant": "Mo", "codopant": "Ga", "share": 75}, "added_cations_1e14_per_cm2": {"Ga": 5.44, "Mo": 1.81}, "method": "Learned potentials made this structure. NEP89 quenched the two films, and PET-MAD relaxed them, and then, with every mass set to 25 u, melted the middle of the stack at 5000 K, held it at 3200 K for 4.5 ps, cooled it to 1400 K in 9 ps and then to 100 K, and relaxed it. r²SCAN at 500 eV (PAW, Γ point, dipole correction) then relaxed it for up to 12 steps, towards 0.12 eV/Å. Atoms tagged 0 stayed where the potentials put them, and those tagged 2 moved as one body. The undoped stacks' and crystalline oxides' values were calculated beforehand in the DFT code, with the same PAW files. A threshold shift is the vacuum step of a blank, which is the same stack with a layer of HfO₂, less this stack's.", "check_against_measurements": "This method missed its check: for six elements, differences between mean shifts were 0.32 V off, where 0.25 was allowed and predicting no change gives 0.44. That supports a large change's direction, and not its size. The other quantities are unchecked. No measured shift was compared for Ga. No measured shift was compared for Mo.", "limits": "There is no silicon channel, gate metal or fixed charge, and the layer was put at the interface by hand. The potentials have no explicit long-range electrostatics. PET-MAD's energies favour large dipoles more than r²SCAN's do, so it probably exaggerates differences between layers. The slab's free faces can set its gap. The melt's height is fixed by an assumed volume for each oxide, which the added thickness mostly repeats.", "note": "This is one small glass. Its step scatters from glass to glass by 0.6 to 1.2 V, depending on the layer, so only the mean of many is a prediction. A state's shares are as the DFT code divides it among the atoms, and another division would give other shares.", "zero_of_the_shifts": "The blank only adds HfO₂ to HfO₂, which should shift nothing, yet its vacuum step lies 0.26 ± 0.05 V from that of the stack with no layer, for an unknown cause. So the zero of these shifts is unsure by about that much, and those from the blank were mostly more negative than the measured ones.", "threshold_shift_of_all_cells_V": {"mean": 0.204, "standard_error": 0.068, "cells": 126, "mean_from_the_stack_with_no_layer": 0.467}, "r2SCAN": {"vacuum_step_hafnia_less_silica_eV": -1.681, "slab_gap_eV": 2.387, "highest_filled_state_shares": {"Si": 0.0, "O": 0.94, "Hf": 0.03, "Ga": 0.02, "Mo": 0.0}, "lowest_empty_state_shares": {"Si": 0.0, "O": 0.4, "Hf": 0.01, "Ga": 0.03, "Mo": 0.57}, "threshold_shift_V": 0.83, "largest_force_left_eV_per_angstrom": 0.14, "dopants": {"Ga": {"effective_coordination_number": 4.0, "oxygen_bond_angstrom": 1.865, "share_of_its_oxygens_on_Si": 0.32, "share_of_its_oxygens_on_Hf": 0.41}, "Mo": {"effective_coordination_number": 3.9, "oxygen_bond_angstrom": 1.772, "share_of_its_oxygens_on_Si": 0.12, "share_of_its_oxygens_on_Hf": 0.25}}, "Si_O_Si_bridges": 44, "oxygens_on_one_Si": 8, "O_O_bonds": 0}, "structure_from_the_learned_potentials": {"cell_angstrom": [10.5, 10.5, 29.0], "elements": "Si O Si O O O O O O Si O O O O Si Si O Si O Si O O O O Si O Si Si O O Si O O Si Si Si O O O Si O Si O O O Si Si Si Si O O O O O O O O O O O Si Si O O Si O O Si O O O O O O O Hf Hf O O Hf O O O Hf O O Hf O Hf O O Hf O Hf O O Hf Hf O O Hf O O Hf O O O O Hf Hf Hf O O O O O Hf O Hf O O O O O O O O Hf Hf O O O Hf Hf Hf O O O O O O Hf Hf O O O O O Ga O O O O O Mo O O Mo Ga Ga O Ga O Ga O O Ga", "tags": "00010100001101010001111001111001111101100101001000011001000111011110001111212111112121212121211111221211212122221112212222211211122122121222122211111111111111111111111", "positions_angstrom": [[9.522, 5.212, 6.346], [1.116, 10.161, 7.557], [8.882, 2.516, 6.34], [1.712, 9.962, 11.634], [2.77, 6.05, 5.514], [8.224, 3.076, 12.302], [8.828, 3.955, 5.563], [6.67, 3.954, 8.913], [2.35, 8.626, 5.632], [1.227, 9.735, 5.967], [0.347, 7.744, 12.311], [9.319, 5.508, 12.383], [7.623, 1.512, 6.073], [4.734, 8.017, 10.212], [9.323, 7.994, 6.286], [3.391, 4.429, 9.106], [2.025, 3.406, 5.252], [4.542, 7.228, 8.797], [2.175, 1.933, 7.302], [2.81, 0.567, 11.167], [8.484, 1.248, 10.427], [0.175, 1.288, 9.075], [2.418, 2.033, 11.672], [5.944, 7.46, 7.978], [6.15, 8.318, 6.598], [4.274, 0.267, 11.67], [9.43, 7.073, 11.924], [10.154, 8.073, 9.359], [2.787, 0.584, 9.529], [8.635, 5.38, 7.714], [1.447, 2.0, 5.845], [4.941, 6.078, 12.296], [6.158, 2.246, 10.828], [8.063, 7.504, 14.31], [9.324, 4.068, 11.634], [1.861, 3.528, 11.645], [1.71, 0.561, 5.124], [4.231, 3.082, 9.332], [7.277, 6.005, 14.323], [3.375, 7.465, 6.082], [9.518, 6.581, 5.504], [7.51, 1.792, 11.592], [7.717, 8.217, 6.178], [4.31, 5.723, 9.352], [3.365, 7.484, 7.708], [2.111, 4.739, 6.228], [1.56, 8.356, 11.437], [8.258, 4.146, 8.689], [6.875, 0.624, 7.239], [3.033, 4.495, 7.523], [9.944, 7.774, 7.792], [7.202, 8.54, 15.163], [0.264, 3.4, 11.749], [5.924, 9.937, 6.691], [8.842, 2.826, 7.938], [9.662, 9.527, 9.815], [4.935, 7.755, 5.627], [0.576, 4.932, 6.726], [10.242, 9.147, 5.598], [1.208, 7.973, 9.872], [9.24, 0.461, 9.245], [5.77, 2.677, 9.329], [5.98, 1.523, 8.231], [9.263, 7.085, 10.309], [4.5, 7.542, 11.781], [8.987, 4.304, 10.089], [8.296, 7.899, 12.746], [1.67, 0.915, 8.455], [10.326, 1.927, 5.968], [8.086, 10.448, 8.084], [2.23, 4.329, 10.257], [2.9, 7.662, 11.96], [8.31, 4.412, 16.572], [1.539, 6.342, 20.16], [1.428, 4.621, 23.871], [1.042, 9.55, 17.629], [8.433, 6.066, 22.341], [4.619, 8.976, 16.653], [5.154, 3.901, 16.807], [10.059, 7.474, 19.664], [6.606, 6.509, 17.917], [1.519, 1.002, 20.237], [6.676, 2.23, 21.865], [10.384, 2.126, 19.659], [1.421, 2.178, 23.808], [6.382, 4.1, 19.125], [3.177, 3.474, 23.447], [1.226, 3.64, 20.204], [6.678, 3.48, 23.452], [9.681, 8.596, 17.958], [4.931, 9.872, 23.868], [3.005, 2.264, 19.702], [10.175, 7.473, 21.85], [3.013, 7.976, 19.772], [8.455, 0.996, 20.242], [1.113, 8.735, 19.692], [8.41, 10.13, 18.619], [4.879, 10.285, 18.252], [6.681, 10.2, 22.054], [8.434, 9.878, 23.866], [6.832, 2.263, 19.752], [3.181, 4.944, 22.056], [2.006, 4.881, 16.563], [6.625, 7.718, 19.764], [10.178, 10.2, 22.044], [8.736, 3.304, 19.332], [3.176, 2.223, 21.86], [2.962, 9.622, 18.512], [4.931, 0.815, 22.346], [10.181, 8.727, 23.434], [1.429, 0.812, 22.333], [10.17, 2.227, 21.854], [2.358, 4.23, 13.031], [1.452, 0.32, 16.18], [8.254, 6.263, 20.135], [8.429, 2.185, 23.817], [4.931, 6.063, 22.344], [6.75, 0.976, 18.25], [3.182, 8.726, 23.438], [6.691, 7.478, 21.859], [3.184, 7.472, 21.855], [3.183, 10.196, 22.047], [4.925, 4.624, 23.876], [3.375, 6.714, 18.142], [4.941, 8.935, 19.85], [1.43, 7.43, 23.803], [4.899, 1.336, 20.131], [1.549, 4.893, 18.663], [8.224, 4.982, 18.422], [8.441, 7.434, 23.816], [6.68, 4.951, 22.062], [2.081, 6.413, 14.452], [8.429, 0.819, 22.339], [1.43, 6.058, 22.337], [4.911, 5.302, 18.377], [4.924, 2.181, 23.821], [10.103, 0.649, 18.25], [4.936, 7.431, 23.814], [8.43, 4.629, 23.872], [10.18, 4.945, 22.052], [5.039, 6.32, 20.176], [6.686, 8.728, 23.444], [10.176, 3.474, 23.443], [1.432, 9.872, 23.858], [1.282, 2.778, 18.052], [5.257, 3.956, 14.052], [5.413, 1.393, 15.322], [8.368, 8.797, 20.113], [6.167, 7.923, 16.508], [10.167, 5.749, 18.426], [0.022, 4.378, 14.646], [5.362, 8.478, 12.806], [3.481, 4.134, 19.091], [7.125, 0.675, 12.686], [4.72, 2.944, 15.397], [2.858, 2.86, 15.279], [6.743, 9.002, 18.036], [1.753, 4.788, 14.766], [5.463, 5.853, 14.004], [8.957, 5.262, 15.179], [1.628, 8.035, 16.552], [5.683, 10.183, 12.543], [9.428, 7.005, 15.019], [2.145, 1.818, 16.742], [3.698, 1.536, 17.823], [4.812, 6.621, 15.627], [3.327, 7.603, 16.355]]}, "structure_after_r2SCAN": {"cell_angstrom": [10.5, 10.5, 29.0], "elements": "Si O Si O O O O O O Si O O O O Si Si O Si O Si O O O O Si O Si Si O O Si O O Si Si Si O O O Si O Si O O O Si Si Si Si O O O O O O O O O O O Si Si O O Si O O Si O O O O O O O Hf Hf O O Hf O O O Hf O O Hf O Hf O O Hf O Hf O O Hf Hf O O Hf O O Hf O O O O Hf Hf Hf O O O O O Hf O Hf O O O O O O O O Hf Hf O O O Hf Hf Hf O O O O O O Hf Hf O O O O O Ga O O O O O Mo O O Mo Ga Ga O Ga O Ga O O Ga", "tags": "00010100001101010001111001111001111101100101001000011001000111011110001111212111112121212121211111221211212122221112212222211211122122121222122211111111111111111111111", "positions_angstrom": [[9.522, 5.212, 6.346], [1.116, 10.161, 7.557], [8.882, 2.516, 6.34], [1.702, 9.945, 11.606], [2.77, 6.05, 5.514], [8.213, 3.034, 12.312], [8.828, 3.955, 5.563], [6.67, 3.954, 8.913], [2.35, 8.626, 5.632], [1.227, 9.735, 5.967], [0.248, 7.786, 12.313], [9.34, 5.462, 12.364], [7.623, 1.512, 6.073], [4.623, 8.058, 10.191], [9.323, 7.994, 6.286], [3.413, 4.431, 9.086], [2.025, 3.406, 5.252], [4.542, 7.228, 8.797], [2.175, 1.933, 7.302], [2.82, 0.531, 11.139], [8.483, 1.269, 10.405], [0.178, 1.279, 9.084], [2.38, 2.008, 11.6], [5.944, 7.46, 7.978], [6.15, 8.318, 6.598], [4.263, 0.289, 11.709], [9.373, 7.04, 11.898], [10.13, 8.059, 9.361], [2.803, 0.549, 9.503], [8.635, 5.38, 7.714], [1.447, 2.0, 5.845], [4.878, 6.073, 12.106], [6.158, 2.255, 10.839], [7.824, 7.231, 14.197], [9.295, 4.021, 11.613], [1.822, 3.486, 11.531], [1.71, 0.561, 5.124], [4.237, 3.082, 9.34], [7.048, 5.718, 14.075], [3.375, 7.465, 6.082], [9.518, 6.581, 5.504], [7.491, 1.729, 11.592], [7.717, 8.217, 6.178], [4.342, 5.714, 9.33], [3.365, 7.484, 7.708], [2.111, 4.739, 6.228], [1.506, 8.343, 11.448], [8.258, 4.146, 8.689], [6.875, 0.624, 7.239], [3.033, 4.495, 7.523], [9.944, 7.774, 7.792], [6.912, 8.2, 15.074], [0.239, 3.356, 11.695], [5.924, 9.937, 6.691], [8.842, 2.826, 7.938], [9.652, 9.517, 9.822], [4.935, 7.755, 5.627], [0.576, 4.932, 6.726], [10.242, 9.147, 5.598], [1.174, 7.931, 9.888], [9.237, 0.452, 9.246], [5.776, 2.673, 9.335], [5.98, 1.523, 8.231], [9.226, 7.063, 10.287], [4.43, 7.595, 11.767], [8.977, 4.302, 10.085], [8.164, 7.76, 12.702], [1.67, 0.915, 8.455], [10.326, 1.927, 5.968], [8.086, 10.448, 8.084], [2.206, 4.328, 10.194], [2.82, 7.619, 11.998], [7.968, 3.929, 16.181], [1.186, 5.771, 19.79], [1.049, 4.018, 23.515], [0.681, 9.099, 17.43], [8.055, 5.463, 21.985], [4.208, 8.515, 16.329], [4.854, 3.211, 16.365], [9.691, 6.92, 19.311], [6.256, 5.945, 17.586], [1.131, 0.448, 19.852], [6.298, 1.628, 21.509], [9.99, 1.566, 19.302], [1.043, 1.575, 23.452], [6.005, 3.519, 18.709], [2.798, 2.871, 23.091], [0.844, 3.063, 19.843], [6.299, 2.878, 23.096], [9.318, 8.075, 17.661], [4.552, 9.269, 23.512], [2.639, 1.714, 19.357], [9.796, 6.87, 21.494], [2.642, 7.437, 19.458], [8.071, 0.422, 19.888], [0.724, 8.198, 19.46], [8.012, 9.553, 18.284], [4.505, 9.747, 18.0], [6.302, 9.598, 21.698], [8.055, 9.275, 23.51], [6.465, 1.709, 19.391], [2.802, 4.342, 21.7], [2.048, 4.411, 16.316], [6.234, 7.116, 19.441], [9.799, 9.597, 21.688], [8.346, 2.722, 18.937], [2.797, 1.62, 21.504], [2.597, 9.145, 18.305], [4.553, 0.212, 21.99], [9.802, 8.124, 23.078], [1.05, 0.209, 21.977], [9.791, 1.624, 21.498], [2.34, 4.2, 12.926], [1.193, -0.251, 15.907], [7.903, 5.673, 19.783], [8.051, 1.582, 23.461], [4.553, 5.46, 21.988], [6.366, 0.434, 17.893], [2.804, 8.123, 23.082], [6.313, 6.876, 21.503], [2.806, 6.869, 21.499], [2.804, 9.594, 21.691], [4.546, 4.021, 23.52], [3.18, 6.279, 17.832], [4.567, 8.354, 19.586], [1.052, 6.827, 23.447], [4.525, 0.753, 19.787], [1.166, 4.326, 18.328], [7.848, 4.426, 18.055], [8.062, 6.832, 23.46], [6.302, 4.348, 21.706], [1.821, 6.281, 14.442], [8.05, 0.216, 21.983], [1.052, 5.455, 21.981], [4.532, 4.728, 17.964], [4.545, 1.578, 23.465], [9.679, 0.133, 17.882], [4.558, 6.828, 23.458], [8.052, 4.026, 23.516], [9.801, 4.342, 21.696], [4.705, 5.68, 19.822], [6.308, 8.125, 23.088], [9.798, 2.872, 23.087], [1.053, 9.269, 23.502], [0.917, 2.27, 17.637], [4.948, 3.608, 13.668], [5.085, 0.823, 14.553], [7.987, 8.216, 19.781], [5.756, 7.429, 16.228], [9.805, 5.178, 18.059], [-0.131, 4.139, 14.529], [5.236, 8.51, 12.828], [3.123, 3.59, 18.763], [7.122, 0.586, 12.638], [4.43, 2.428, 14.87], [2.602, 2.339, 14.895], [6.313, 8.446, 17.777], [1.57, 4.599, 14.585], [5.243, 5.506, 13.747], [8.682, 4.925, 14.917], [1.229, 7.441, 16.592], [5.526, 10.281, 12.869], [9.139, 6.678, 14.958], [1.857, 1.299, 16.366], [3.356, 1.007, 17.494], [4.51, 6.113, 15.382], [2.924, 7.15, 16.078]]}, "run_times": ["melt and quench of 2 cells with the learned potential PET-MAD, 64 runs (167 atoms): 2,276 to 6,122 s each on 4 vCPUs (AMD EPYC, Intel Xeon).", "r²SCAN relaxation, 128 runs (167 atoms): 87 to 890 s each on 16 vCPUs (AMD EPYC, Intel Xeon).", "HSE06 single point, 4 runs (167 atoms): 673 to 1,024 s each on 16 vCPUs (AMD EPYC, Intel Xeon)."]}